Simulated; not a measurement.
{"formula": "K3AgF4", "space_group": "I4/mmm", "property": "spin–orbit splittings at the band edges", "method": {"name": "r²SCAN with spin–orbit coupling", "program": "dft", "known_error": "In our tests on 11 semiconductors with no atom heavier than tellurium, r²SCAN's split-off energies were typically 5% under the measured ones (in Carrier and Wei, arXiv:cond-mat/0403409), while its gaps are usually too narrow, and its spin splittings have had only one test against measurement (Sakano et al., arXiv:1205.3005)."}, "notes": ["The bands, and so the gap, were made self-consistent with spin–orbit coupling, with no atom moved.", "The crystal has an inversion, which with time reversal keeps every level twofold, so no band's spins are split.", "Coordinates of k are in the reciprocal axes of the conventional cell.", "The remaining notes are on the crystal's structure and ground state.", "r²SCAN puts Cu's and Ag's filled d levels too high, so such a compound's gap is typically 1 to 2 eV too narrow, and can close."], "structure": {"cell": {"a": 5.236, "c": 10.306}, "sites": [["K", "2a", 0, 0, 0], ["K", "4d", 0, 0.5, 0.25], ["Ag", "2b", 0, 0, 0.5], ["F", "4c", 0, 0.5, 0], ["F", "4e", 0, 0, 0.268]], "relaxed_in": "r²SCAN", "starting_structure": "a calculated one from the Alexandria database"}, "values": {"r²SCAN_gap_without_the_coupling_eV": 2.92, "r²SCAN_gap_with_the_coupling_eV": 2.88, "valence_top_at": "zone-boundary point k = (0.5, 0.5, 0.5)", "conduction_bottom_at": "Γ", "valence_spin_splitting_meV": 0, "valence_spin_splitting_coefficient_α_eV_Å": 0, "conduction_spin_splitting_meV": 0, "conduction_spin_splitting_coefficient_α_eV_Å": 0}, "ground_state": {"method": "r²SCAN", "program": "dft", "energy_above_hull_meV_per_atom": 23, "magnetic_order": "none"}, "notes_on_the_results": {"notes": ["Without the coupling, neither edge is a threefold level that lies clear of the other bands, so no split-off energy is given."]}, "run_times": {"this_property": ["r²SCAN+SOC single point with band energies (8 atoms, 75 k-points, with a search for the band edges over many further k-points): 10 s on 16 vCPUs (Intel Xeon)."]}}